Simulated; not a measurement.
{"formula": "Y2HfO5", "space_group": "Cmcm", "property": "shifts of the vibrations at Γ with pressure", "method": {"name": "harmonic modes at Γ, from force constants by perturbation theory in r²SCAN, in cells with 2% less and more volume, with the shape and atoms relaxed", "program": "The DFT code, with our own scripts for the modes and their slopes", "known_error": "In our tests on 14 insulators without moments, half of 62 measured slopes, all under 10 cm⁻¹ per GPa, were met within 0.4, and nine in ten within 1.1."}, "notes": ["A Grüneisen parameter is −d ln ν/d ln V, and a slope is that times the frequency over the bulk modulus, both at zero pressure and 0 K.", "In our tests, two codes' Grüneisen parameters differed by up to 0.15 for lines above 170 cm⁻¹, and mostly by up to 0.4 for those from 90 to 150, and none under 90 was compared. For a line near 90 cm⁻¹ that pressure softens fast, they were −5.9 and −4.4.", "Polar modes are taken at their transverse frequencies.", "The values leave out spin–orbit coupling.", "The remaining notes are on the crystal's structure and ground state.", "The gap in r²SCAN is typically 20 to 30% too narrow, by our tests."], "caution": "The crystal's structure or ground state is in some doubt; see the notes after the results.", "values": {"highest_mode_slope_cm-1_per_GPa": 6.0, "highest_mode_gruneisen_parameter": 1.29, "least_gruneisen_parameter_of_modes_from_50_cm-1": -7.8, "modes": [{"frequency_cm-1": 74, "symmetry": "B1g", "allowed_in": "Raman", "gruneisen_parameter": 0.6, "slope_cm-1_per_GPa": 0.3, "kinetic_energy_and_motion": "Hf 83%"}, {"frequency_cm-1": 101, "symmetry": "Ag", "allowed_in": "Raman", "gruneisen_parameter": 1.0, "slope_cm-1_per_GPa": 0.7, "kinetic_energy_and_motion": "Hf 77%"}, {"frequency_cm-1": 108, "symmetry": "B1u", "allowed_in": "infrared", "gruneisen_parameter": 0.9, "slope_cm-1_per_GPa": 0.6, "kinetic_energy_and_motion": "Y 75%, O 24%"}, {"frequency_cm-1": 112, "symmetry": "Au", "allowed_in": "neither Raman nor infrared", "gruneisen_parameter": 0.3, "slope_cm-1_per_GPa": 0.2, "kinetic_energy_and_motion": "Y 82%, O 18%"}, {"frequency_cm-1": 116, "symmetry": "B2g", "allowed_in": "Raman", "gruneisen_parameter": -7.8, "slope_cm-1_per_GPa": -5.9, "kinetic_energy_and_motion": "O 90%"}, {"frequency_cm-1": 125, "symmetry": "B3u", "allowed_in": "infrared", "gruneisen_parameter": 1.9, "slope_cm-1_per_GPa": 1.5, "kinetic_energy_and_motion": "Hf 55%, Y 40%"}, {"frequency_cm-1": 138, "symmetry": "B3g", "allowed_in": "Raman", "gruneisen_parameter": 0.9, "slope_cm-1_per_GPa": 0.8, "kinetic_energy_and_motion": "Hf 51%, Y 44%"}, {"frequency_cm-1": 157, "symmetry": "B1g", "allowed_in": "Raman", "gruneisen_parameter": -0.5, "slope_cm-1_per_GPa": -0.5, "kinetic_energy_and_motion": "Y 70%, O 28%"}, {"frequency_cm-1": 173, "symmetry": "B2g", "allowed_in": "Raman", "gruneisen_parameter": 0.14, "slope_cm-1_per_GPa": 0.2, "kinetic_energy_and_motion": "Y 85%"}, {"frequency_cm-1": 177, "symmetry": "B3g", "allowed_in": "Raman", "gruneisen_parameter": 1.11, "slope_cm-1_per_GPa": 1.3, "kinetic_energy_and_motion": "Y 49%, Hf 36%"}, {"frequency_cm-1": 181, "symmetry": "Au", "allowed_in": "neither Raman nor infrared", "gruneisen_parameter": -3.12, "slope_cm-1_per_GPa": -3.7, "kinetic_energy_and_motion": "O 91%"}, {"frequency_cm-1": 184, "symmetry": "B2u", "allowed_in": "infrared", "gruneisen_parameter": 1.83, "slope_cm-1_per_GPa": 2.2, "kinetic_energy_and_motion": "Y 75%"}, {"frequency_cm-1": 188, "symmetry": "B1g", "allowed_in": "Raman", "gruneisen_parameter": -1.69, "slope_cm-1_per_GPa": -2.1, "kinetic_energy_and_motion": "O 71%"}, {"frequency_cm-1": 194, "symmetry": "Ag", "allowed_in": "Raman", "gruneisen_parameter": 1.37, "slope_cm-1_per_GPa": 1.7, "kinetic_energy_and_motion": "Y 98%"}, {"frequency_cm-1": 195, "symmetry": "B2u", "allowed_in": "infrared", "gruneisen_parameter": 1.0, "slope_cm-1_per_GPa": 1.3, "kinetic_energy_and_motion": "Y 50%, Hf 34%, O 16%"}, {"frequency_cm-1": 220, "symmetry": "B3u", "allowed_in": "infrared", "gruneisen_parameter": -1.87, "slope_cm-1_per_GPa": -2.7, "kinetic_energy_and_motion": "O 94%"}, {"frequency_cm-1": 228, "symmetry": "B1u", "allowed_in": "infrared", "gruneisen_parameter": 1.45, "slope_cm-1_per_GPa": 2.2, "kinetic_energy_and_motion": "Y 49%, Hf 47%"}, {"frequency_cm-1": 249, "symmetry": "B3g", "allowed_in": "Raman", "gruneisen_parameter": 1.56, "slope_cm-1_per_GPa": 2.5, "kinetic_energy_and_motion": "Y 84%"}, {"frequency_cm-1": 261, "symmetry": "B1u", "allowed_in": "infrared", "gruneisen_parameter": 1.69, "slope_cm-1_per_GPa": 2.9, "kinetic_energy_and_motion": "O 82%, Y 15%"}, {"frequency_cm-1": 277, "symmetry": "Ag", "allowed_in": "Raman", "gruneisen_parameter": 1.68, "slope_cm-1_per_GPa": 3.0, "kinetic_energy_and_motion": "Y 63%, O 31%"}, {"frequency_cm-1": 299, "symmetry": "B2u", "allowed_in": "infrared", "gruneisen_parameter": 1.47, "slope_cm-1_per_GPa": 2.9, "kinetic_energy_and_motion": "O 84%"}, {"frequency_cm-1": 316, "symmetry": "B1u", "allowed_in": "infrared", "gruneisen_parameter": 2.04, "slope_cm-1_per_GPa": 4.2, "kinetic_energy_and_motion": "O 78%"}, {"frequency_cm-1": 334, "symmetry": "Ag", "allowed_in": "Raman", "gruneisen_parameter": 1.03, "slope_cm-1_per_GPa": 2.2, "kinetic_energy_and_motion": "O 68%, Y 21%"}, {"frequency_cm-1": 348, "symmetry": "B3g", "allowed_in": "Raman", "gruneisen_parameter": 1.38, "slope_cm-1_per_GPa": 3.1, "kinetic_energy_and_motion": "O 82%, Y 18%"}, {"frequency_cm-1": 364, "symmetry": "B2u", "allowed_in": "infrared", "gruneisen_parameter": 1.14, "slope_cm-1_per_GPa": 2.7, "kinetic_energy_and_motion": "O 88%"}, {"frequency_cm-1": 377, "symmetry": "B3g", "allowed_in": "Raman", "gruneisen_parameter": 1.25, "slope_cm-1_per_GPa": 3.1, "kinetic_energy_and_motion": "O 96%"}, {"frequency_cm-1": 379, "symmetry": "Ag", "allowed_in": "Raman", "gruneisen_parameter": 1.52, "slope_cm-1_per_GPa": 3.7, "kinetic_energy_and_motion": "O 92%"}, {"frequency_cm-1": 406, "symmetry": "B3u", "allowed_in": "infrared", "gruneisen_parameter": 3.18, "slope_cm-1_per_GPa": 8.4, "kinetic_energy_and_motion": "O 87%; stretches Hf–O"}, {"frequency_cm-1": 417, "symmetry": "B1g", "allowed_in": "Raman", "gruneisen_parameter": 3.09, "slope_cm-1_per_GPa": 8.4, "kinetic_energy_and_motion": "O 92%; stretches Hf–O"}, {"frequency_cm-1": 419, "symmetry": "B1u", "allowed_in": "infrared", "gruneisen_parameter": 1.22, "slope_cm-1_per_GPa": 3.4, "kinetic_energy_and_motion": "O 97%"}, {"frequency_cm-1": 425, "symmetry": "Ag", "allowed_in": "Raman", "gruneisen_parameter": 1.17, "slope_cm-1_per_GPa": 3.2, "kinetic_energy_and_motion": "O 100%; stretches Hf–O"}, {"frequency_cm-1": 436, "symmetry": "B2u", "allowed_in": "infrared", "gruneisen_parameter": 1.72, "slope_cm-1_per_GPa": 4.9, "kinetic_energy_and_motion": "O 91%; stretches Hf–O"}, {"frequency_cm-1": 457, "symmetry": "B3g", "allowed_in": "Raman", "gruneisen_parameter": 1.02, "slope_cm-1_per_GPa": 3.0, "kinetic_energy_and_motion": "O 94%"}, {"frequency_cm-1": 469, "symmetry": "B3g", "allowed_in": "Raman", "gruneisen_parameter": 1.37, "slope_cm-1_per_GPa": 4.2, "kinetic_energy_and_motion": "O 99%; stretches Hf–O"}, {"frequency_cm-1": 476, "symmetry": "Ag", "allowed_in": "Raman", "gruneisen_parameter": 1.11, "slope_cm-1_per_GPa": 3.4, "kinetic_energy_and_motion": "O 99%"}, {"frequency_cm-1": 484, "symmetry": "B1u", "allowed_in": "infrared", "gruneisen_parameter": 1.25, "slope_cm-1_per_GPa": 3.9, "kinetic_energy_and_motion": "O 98%; stretches Hf–O"}, {"frequency_cm-1": 502, "symmetry": "Au", "allowed_in": "neither Raman nor infrared", "gruneisen_parameter": 2.15, "slope_cm-1_per_GPa": 7.0, "kinetic_energy_and_motion": "O 90%"}, {"frequency_cm-1": 536, "symmetry": "B2g", "allowed_in": "Raman", "gruneisen_parameter": 1.94, "slope_cm-1_per_GPa": 6.8, "kinetic_energy_and_motion": "O 95%"}, {"frequency_cm-1": 548, "symmetry": "B3u", "allowed_in": "infrared", "gruneisen_parameter": 1.91, "slope_cm-1_per_GPa": 6.8, "kinetic_energy_and_motion": "O 96%; stretches Hf–O"}, {"frequency_cm-1": 550, "symmetry": "B2u", "allowed_in": "infrared", "gruneisen_parameter": 0.87, "slope_cm-1_per_GPa": 3.1, "kinetic_energy_and_motion": "O 93%"}, {"frequency_cm-1": 569, "symmetry": "B1g", "allowed_in": "Raman", "gruneisen_parameter": 1.78, "slope_cm-1_per_GPa": 6.6, "kinetic_energy_and_motion": "O 98%"}, {"frequency_cm-1": 594, "symmetry": "B1u", "allowed_in": "infrared", "gruneisen_parameter": 1.68, "slope_cm-1_per_GPa": 6.5, "kinetic_energy_and_motion": "O 98%; stretches Hf–O"}, {"frequency_cm-1": 691, "symmetry": "B3g", "allowed_in": "Raman", "gruneisen_parameter": 1.34, "slope_cm-1_per_GPa": 6.0, "kinetic_energy_and_motion": "O 95%; stretches Hf–O"}, {"frequency_cm-1": 704, "symmetry": "B2u", "allowed_in": "infrared", "gruneisen_parameter": 1.28, "slope_cm-1_per_GPa": 5.9, "kinetic_energy_and_motion": "O 97%; stretches Hf–O"}, {"frequency_cm-1": 715, "symmetry": "Ag", "allowed_in": "Raman", "gruneisen_parameter": 1.29, "slope_cm-1_per_GPa": 6.0, "kinetic_energy_and_motion": "O 99%; stretches Hf–O"}], "bulk_modulus_GPa": 153, "percent_change_of_axes_for_1_percent_of_volume": {"a": 0.36, "b": 0.28, "c": 0.36}}, "structure": {"cell": {"a": 4.091, "b": 11.187, "c": 10.835}, "sites": [["Y", "8f", 0, 0.1395, 0.0662], ["Hf", "4c", 0, 0.8232, 0.25], ["O", "4c", 0, 0.2654, 0.25], ["O", "8f", 0, 0.0486, 0.6191], ["O", "8f", 0, 0.2909, 0.5875]], "relaxed_in": "r²SCAN", "starting_structure": "a calculated one from the Materials Project"}, "ground_state": {"method": "r²SCAN", "program": "dft", "energy_above_hull_meV_per_atom": 50, "magnetic_order": "none"}, "notes_on_the_results": {"notes": ["A separate calculation of its harmonic spectrum, by frozen waves, found no imaginary mode at its own wavevectors.", "The remaining notes are on the crystal's structure and ground state.", "Another structure of this formula, one from the Materials Project in space group Pnma, lies 18 meV per atom below the crystal."]}, "run_times": {"this_property": ["r²SCAN relaxation in a fixed cell, 6 runs (16 atoms, 180 k-points): from 9 s (3 steps) to 46 s (5 steps) on 16 vCPUs, summing to 2.0 min.", "r²SCAN DFPT Γ-point phonons with their ground state, 3 runs (16 atoms, 48 k-points): 33 to 68 s each on 16 vCPUs, summing to 2.2 min.", "Together these used 67 vCPU-minutes."]}}